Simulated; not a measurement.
{"formula": "Be2(AsO4)(OH)·2H2O", "space_group": "P2_1/c", "property": "phonon spectrum", "method": {"name": "harmonic phonons by finite displacements in r²SCAN+rVV10", "program": "The DFT code for the forces and phonopy 4.13 for the interpolation, with our own scripts for the force constants and sums", "known_error": "In our tests of r²SCAN on insulators without moments, the highest optical frequency at Γ, without any longitudinal shift, was typically 1.3% from the measured one (91 crystals) and the entropy at 298 K 1.2% (62), with nine in ten within about 6 and 4%, but one soft polar mode was 30% too low."}, "notes": ["The force constants are from frozen waves at 8 distinct wavevectors, on a superlattice that is at least 12 Å across.", "The LO–TO splitting is from Born charges and ε∞ found by perturbation theory with r²SCAN.", "The optical frequencies at Γ are without the shift of the longitudinal modes.", "The sums over the modes are given whether or not the crystal survives to each temperature, and leave out anharmonicity and thermal expansion.", "An instability between the calculated wavevectors could be missed, as could a weak one to a uniform strain.", "The Debye temperature is that of a Debye spectrum with the same mean frequency, and can lie far from the usual one, which rests on the sound waves.", "The dispersion's lines are in the reciprocal axes of the conventional cell, and run from Γ up to the wave that doubles the primitive cell. A point with * is interpolated, which is least sure for the lowest branches, and can make a real mode imaginary. At ζ = 0 the longitudinal modes have their shift for that direction. Only the lowest and the highest modes are listed, and … stands for the rest.", "Wavevectors q are in the reciprocal axes of the conventional cell.", "The remaining notes are on the crystal's structure and ground state.", "The gap in r²SCAN+rVV10 is typically 20 to 30% too narrow, by our tests."], "caution": "Some of these results are doubtful; see the notes after them.", "structure": {"cell": {"a": 6.441, "b": 11.032, "c": 9.048, "beta": 117.18}, "sites": [["Be", "4e", 0.0806, 0.1949, 0.0515], ["Be", "4e", 0.3195, 0.0774, 0.6257], ["H", "4e", 0.2059, 0.0189, 0.9858], ["H", "4e", 0.2177, 0.1891, 0.7785], ["H", "4e", 0.3008, 0.6585, 0.759], ["H", "4e", 0.3186, 0.5422, 0.8691], ["H", "4e", 0.4258, 0.0854, 0.1246], ["As", "4e", 0.0771, 0.6153, 0.2057], ["O", "4e", 0.0793, 0.7425, 0.6387], ["O", "4e", 0.086, 0.6171, 0.3945], ["O", "4e", 0.1693, 0.0456, 0.4292], ["O", "4e", 0.222, 0.1969, 0.6738], ["O", "4e", 0.2683, 0.1001, 0.0307], ["O", "4e", 0.319, 0.5403, 0.2326], ["O", "4e", 0.4114, 0.5993, 0.8383]], "relaxed_in": "r²SCAN+rVV10", "starting_structure": "a measured one from the Crystallography Open Database"}, "values": {"has_imaginary_modes": false, "highest_frequency_cm-1": 3763, "optical_frequencies_at_gamma_cm-1": [66, 67, 86, 94, 95, 99, 102, 104, 112, 115, 129, 134, 141, 149, 150, 157, 161, 162, 164, 173, 179, 190, 191, 197, 203, 205, 207, 213, 219, 227, 232, 233, 235, 254, 262, 263, 265, 266, 271, 273, 289, 297, 299, 301, 309, 318, 324, 328, 329, 333, 335, 343, 346, 360, 365, 367, 381, 381, 382, 386, 397, 398, 406, 409, 413, 413, 425, 427, 430, 465, 467, 471, 480, 534, 537, 545, 549, 552, 562, 564, 576, 660, 661, 667, 675, 685, 685, 697, 698, 708, 729, 733, 733, 743, 745, 748, 755, 756, 758, 759, 762, 765, 773, 778, 779, 797, 798, 801, 804, 812, 812, 813, 818, 819, 821, 828, 830, 846, 852, 859, 861, 864, 872, 874, 881, 884, 884, 885, 897, 900, 907, 912, 922, 924, 925, 927, 927, 942, 964, 966, 967, 976, 981, 988, 1004, 1074, 1078, 1094, 1113, 1676, 1683, 1687, 1688, 1690, 1692, 1707, 1710, 3128, 3128, 3137, 3139, 3145, 3147, 3168, 3175, 3204, 3204, 3221, 3221, 3240, 3248, 3259, 3295, 3756, 3756, 3761, 3762], "highest_longitudinal_frequency_at_gamma_cm-1": 3763, "frequencies_at_zone_boundary_cm-1": {"q = (1/2, 0, 0)": [35, 51, 64, 72, 73, 80, 88, 102, 108, 110, 111, 111, 118, 122, 129, 134, 139, 146, 153, 157, 162, 174, 177, 182, 186, 194, 195, 197, 205, 208, 212, 221, 221, 222, 230, 248, 248, 256, 258, 260, 266, 276, 285, 286, 287, 300, 306, 307, 317, 321, 332, 335, 337, 337, 348, 358, 360, 363, 364, 374, 387, 390, 390, 394, 401, 402, 406, 407, 417, 420, 422, 429, 461, 474, 476, 492, 543, 544, 545, 548, 550, 564, 568, 570, 661, 663, 668, 671, 677, 686, 702, 705, 728, 730, 734, 736, 739, 742, 743, 743, 757, 757, 759, 762, 767, 775, 780, 792, 795, 798, 803, 808, 813, 813, 813, 818, 820, 828, 832, 838, 847, 850, 853, 853, 858, 870, 871, 875, 884, 886, 892, 892, 898, 902, 903, 909, 929, 930, 943, 945, 955, 969, 970, 975, 976, 997, 1002, 1016, 1079, 1082, 1088, 1114, 1678, 1683, 1687, 1689, 1692, 1700, 1706, 1711, 3125, 3125, 3139, 3141, 3144, 3159, 3168, 3187, 3202, 3212, 3214, 3239, 3249, 3256, 3287, 3293, 3756, 3757, 3761, 3763], "q = (0, 1/2, 0)": [46, 46, 60, 60, 74, 74, 84, 84, 94, 94, 110, 110, 125, 125, 138, 138, 140, 140, 158, 158, 164, 164, 187, 187, 192, 192, 196, 196, 201, 201, 213, 213, 224, 224, 242, 242, 261, 261, 265, 265, 272, 272, 284, 284, 293, 293, 305, 305, 322, 322, 328, 328, 332, 332, 342, 342, 365, 365, 375, 375, 385, 385, 394, 394, 402, 402, 407, 407, 418, 418, 440, 440, 467, 467, 475, 475, 538, 538, 543, 543, 562, 562, 577, 577, 658, 658, 675, 675, 686, 686, 696, 696, 723, 723, 732, 732, 738, 738, 753, 753, 759, 759, 761, 761, 771, 771, 778, 778, 799, 799, 804, 804, 814, 814, 819, 819, 819, 819, 827, 827, 855, 855, 863, 863, 870, 870, 877, 877, 884, 884, 894, 894, 900, 900, 921, 921, 922, 922, 950, 950, 954, 954, 966, 966, 980, 980, 997, 997, 1088, 1088, 1113, 1113, 1679, 1679, 1689, 1689, 1691, 1691, 1709, 1709, 3128, 3128, 3139, 3139, 3157, 3157, 3179, 3179, 3204, 3204, 3221, 3221, 3243, 3243, 3302, 3302, 3756, 3756, 3761, 3761], "q = (0, 1/2, 1/2)": [53, 53, 60, 60, 69, 69, 84, 84, 106, 106, 122, 122, 127, 127, 131, 131, 140, 140, 149, 149, 161, 161, 177, 177, 183, 183, 189, 189, 216, 216, 219, 219, 233, 233, 235, 235, 254, 254, 264, 264, 277, 277, 282, 282, 295, 295, 308, 308, 319, 319, 329, 329, 333, 333, 335, 335, 368, 368, 372, 372, 388, 388, 394, 394, 405, 405, 407, 407, 426, 426, 430, 430, 463, 463, 472, 472, 543, 543, 543, 543, 560, 560, 569, 569, 661, 661, 669, 669, 688, 688, 705, 705, 725, 725, 729, 729, 742, 742, 753, 753, 757, 757, 761, 761, 770, 770, 778, 778, 801, 801, 802, 802, 814, 814, 818, 818, 821, 821, 826, 826, 853, 853, 857, 857, 870, 870, 876, 876, 889, 889, 896, 896, 903, 903, 909, 909, 932, 932, 945, 945, 958, 958, 977, 977, 978, 978, 1000, 1000, 1086, 1086, 1106, 1106, 1682, 1682, 1685, 1685, 1695, 1695, 1707, 1707, 3131, 3131, 3136, 3136, 3160, 3160, 3172, 3172, 3212, 3212, 3215, 3215, 3244, 3244, 3292, 3292, 3759, 3759, 3761, 3761], "q = (1/2, 0, 1/2)": [56, 56, 66, 66, 78, 78, 83, 83, 99, 99, 112, 112, 125, 125, 134, 134, 143, 143, 158, 158, 168, 168, 175, 175, 190, 190, 197, 197, 202, 202, 217, 217, 220, 220, 245, 245, 249, 249, 262, 262, 270, 270, 280, 280, 294, 294, 310, 310, 323, 323, 333, 333, 342, 342, 350, 350, 357, 357, 366, 366, 392, 392, 396, 396, 399, 399, 409, 409, 416, 416, 425, 425, 470, 470, 483, 483, 544, 544, 548, 548, 560, 560, 566, 566, 663, 663, 675, 675, 684, 684, 694, 694, 724, 724, 732, 732, 738, 738, 752, 752, 756, 756, 762, 762, 770, 770, 780, 780, 800, 800, 808, 808, 813, 813, 816, 816, 822, 822, 834, 834, 843, 843, 862, 862, 872, 872, 878, 878, 880, 880, 892, 892, 901, 901, 905, 905, 931, 931, 944, 944, 963, 963, 973, 973, 991, 991, 1002, 1002, 1080, 1080, 1102, 1102, 1681, 1681, 1688, 1688, 1694, 1694, 1710, 1710, 3124, 3124, 3141, 3141, 3150, 3150, 3179, 3179, 3203, 3203, 3242, 3242, 3245, 3245, 3276, 3276, 3759, 3759, 3761, 3761], "q = (1/2, 1/2, 0)": [56, 56, 74, 74, 81, 81, 91, 91, 99, 99, 121, 121, 126, 126, 129, 129, 146, 146, 149, 149, 163, 163, 169, 169, 180, 180, 200, 200, 210, 210, 220, 220, 230, 230, 242, 242, 247, 247, 259, 259, 270, 270, 285, 285, 294, 294, 313, 313, 315, 315, 325, 325, 341, 341, 347, 347, 358, 358, 380, 380, 387, 387, 393, 393, 399, 399, 407, 407, 419, 419, 429, 429, 462, 462, 489, 489, 542, 542, 546, 546, 552, 552, 575, 575, 660, 660, 676, 676, 677, 677, 712, 712, 717, 717, 735, 735, 739, 739, 747, 747, 758, 758, 761, 761, 769, 769, 785, 785, 796, 796, 807, 807, 815, 815, 815, 815, 822, 822, 836, 836, 850, 850, 853, 853, 865, 865, 873, 873, 884, 884, 897, 897, 899, 899, 903, 903, 929, 929, 943, 943, 960, 960, 975, 975, 992, 992, 1002, 1002, 1083, 1083, 1103, 1103, 1679, 1679, 1690, 1690, 1694, 1694, 1710, 1710, 3125, 3125, 3141, 3141, 3159, 3159, 3165, 3165, 3208, 3208, 3231, 3231, 3246, 3246, 3294, 3294, 3757, 3757, 3762, 3762], "q = (0, 0, 1/2)": [57, 57, 65, 65, 78, 78, 79, 79, 89, 89, 118, 118, 128, 128, 132, 132, 139, 139, 146, 146, 172, 172, 180, 180, 185, 185, 195, 195, 210, 210, 216, 216, 234, 234, 234, 234, 245, 245, 270, 270, 279, 279, 285, 285, 294, 294, 297, 297, 320, 320, 329, 329, 338, 338, 347, 347, 361, 361, 370, 370, 381, 381, 397, 397, 405, 405, 416, 416, 419, 419, 428, 428, 462, 462, 474, 474, 538, 538, 549, 549, 559, 559, 567, 567, 663, 663, 669, 669, 685, 685, 705, 705, 724, 724, 733, 733, 742, 742, 755, 755, 758, 758, 764, 764, 769, 769, 779, 779, 798, 798, 806, 806, 808, 808, 814, 814, 825, 825, 829, 829, 849, 849, 856, 856, 873, 873, 879, 879, 891, 891, 896, 896, 904, 904, 908, 908, 927, 927, 945, 945, 961, 961, 974, 974, 986, 986, 1002, 1002, 1075, 1075, 1108, 1108, 1681, 1681, 1686, 1686, 1695, 1695, 1707, 1707, 3131, 3131, 3142, 3142, 3144, 3144, 3180, 3180, 3209, 3209, 3221, 3221, 3240, 3240, 3289, 3289, 3759, 3759, 3762, 3762], "q = (1/2, 1/2, 1/2)": [60, 60, 69, 69, 80, 80, 84, 84, 107, 107, 116, 116, 122, 122, 126, 126, 146, 146, 149, 149, 166, 166, 172, 172, 193, 193, 201, 201, 204, 204, 206, 206, 226, 226, 244, 244, 251, 251, 263, 263, 270, 270, 285, 285, 292, 292, 310, 310, 316, 316, 336, 336, 339, 339, 349, 349, 356, 356, 380, 380, 380, 380, 394, 394, 402, 402, 405, 405, 422, 422, 423, 423, 476, 476, 482, 482, 540, 540, 547, 547, 557, 557, 572, 572, 662, 662, 674, 674, 689, 689, 698, 698, 715, 715, 733, 733, 740, 740, 753, 753, 756, 756, 760, 760, 770, 770, 783, 783, 797, 797, 809, 809, 814, 814, 814, 814, 826, 826, 833, 833, 846, 846, 860, 860, 870, 870, 874, 874, 881, 881, 893, 893, 902, 902, 908, 908, 924, 924, 950, 950, 962, 962, 978, 978, 979, 979, 1001, 1001, 1088, 1088, 1098, 1098, 1683, 1683, 1684, 1684, 1696, 1696, 1710, 1710, 3124, 3124, 3142, 3142, 3160, 3160, 3163, 3163, 3216, 3216, 3230, 3230, 3243, 3243, 3282, 3282, 3760, 3760, 3760, 3760]}, "dispersion_cm-1": {"(ζ, 0, 0)": {"ζ = 0": [0, 0, 0, 66, 67, 86, 94, 95, 99, 102, 104, 112, 115, 129, 134, 141, 150, "…", 3307, 3756, 3756, 3761, 3762], "ζ = 1/4*": [28, 38, 67, 73, 74, 82, 87, 95, 97, 105, 109, 111, 118, 133, 134, "…", 3300, 3756, 3757, 3761, 3762], "ζ = 1/2": [35, 51, 64, 72, 73, 80, 88, 102, 108, 110, 111, 111, 118, 122, 129, "…", 3293, 3756, 3757, 3761, 3763]}, "(0, ζ, 0)": {"ζ = 0": [0, 0, 0, 66, 67, 86, 94, 95, 100, 102, 106, 112, 116, 129, 134, 141, 149, "…", 3295, 3307, 3756, 3756, 3761, 3762], "ζ = 1/4*": [23, 30, 45, 61, 68, 83, 87, 90, 99, 100, 104, 111, 120, 131, 131, "…", 3297, 3306, 3756, 3756, 3761, 3761], "ζ = 1/2": [46, 46, 60, 60, 74, 74, 84, 84, 94, 94, 110, 110, 125, 125, 138, 138, 140, 140, 158, 158, 164, 164, 187, 187, 192, 192, 196, 196, 201, 201, "…", 3221, 3221, 3243, 3243, 3302, 3302, 3756, 3756, 3761, 3761]}, "(0, 0, ζ)": {"ζ = 0": [0, 0, 0, 66, 67, 86, 94, 95, 99, 102, 104, 112, 115, 129, 134, 142, 150, "…", 3315, 3756, 3761, 3762, 3762], "ζ = 1/4*": [34, 38, 50, 61, 69, 78, 85, 95, 97, 99, 106, 110, 123, 127, 135, "…", 3307, 3757, 3760, 3762, 3762], "ζ = 1/2": [57, 57, 65, 65, 78, 78, 79, 79, 89, 89, 118, 118, 128, 128, 132, 132, 139, 139, 146, 146, 172, 172, 180, 180, 185, 185, 195, 195, 210, 210, "…", 3221, 3221, 3241, 3241, 3289, 3289, 3759, 3759, 3762, 3762]}}, "density_of_states": {"bin_width_cm-1": 200, "percent_of_modes": [15, 20, 11, 14, 20, 3, 0, 0, 4, 0, 0, 0, 0, 0, 0, 4, 4, 0, 2]}, "mean_frequency_cm-1": 894, "mean_frequency_by_element_cm-1": {"Be": 679, "H": 1673, "As": 336, "O": 480}, "debye_temperature_of_the_mean_frequency_K": 1716, "widest_gap_cm-1": 1413, "branch_groups": [{"branches": 72, "range_cm-1": [0, 441], "kinetic_energy_percent": {"O": 72, "As": 13}}, {"branches": 4, "range_cm-1": [458, 492], "kinetic_energy_percent": {"O": 74, "H": 11, "Be": 10}}, {"branches": 8, "range_cm-1": [534, 585], "kinetic_energy_percent": {"O": 84}}, {"branches": 64, "range_cm-1": [658, 1023], "kinetic_energy_percent": {"H": 37, "O": 31, "Be": 28}}, {"branches": 4, "range_cm-1": [1074, 1115], "kinetic_energy_percent": {"H": 74, "O": 15, "Be": 11}}, {"branches": 6, "range_cm-1": [1676, 1700], "kinetic_energy_percent": {"H": 93}}, {"branches": 2, "range_cm-1": [1706, 1711], "kinetic_energy_percent": {"H": 93}}, {"branches": 8, "range_cm-1": [3124, 3190], "kinetic_energy_percent": {"H": 92}}, {"branches": 8, "range_cm-1": [3202, 3318], "kinetic_energy_percent": {"H": 95}}, {"branches": 4, "range_cm-1": [3756, 3763], "kinetic_energy_percent": {"H": 94}}], "zero_point_energy_meV_per_atom": 166.3, "vibrational_free_energy_meV_per_atom": {"50 K": 166, "100 K": 165, "200 K": 160, "298 K": 150, "600 K": 95, "1000 K": -21}, "vibrational_entropy_J_per_K_mol_atoms": {"50 K": 0.8, "100 K": 2.9, "200 K": 7.4, "298 K": 11.8, "600 K": 22.7, "1000 K": 32.7}, "isochoric_heat_capacity_J_per_K_mol_atoms": {"50 K": 1.7, "100 K": 4.5, "200 K": 9.1, "298 K": 12.6, "600 K": 18.3, "1000 K": 21.0}, "isochoric_specific_heat_at_298_K_J_per_g_K": 0.9, "mean_on_site_force_constant_N_per_m": {"Be": 276, "H": 247, "As": 853, "O": 411}, "rms_displacement_along_one_axis_at_298_K_Å": {"Be": 0.102, "H": 0.171, "As": 0.088, "O": 0.121}, "rms_displacement_along_one_axis_at_0_K_Å": {"Be": 0.063, "H": 0.136, "As": 0.038, "O": 0.065}, "rms_displacement_by_axis_at_298_K_Å": {"Be": {"a": 0.105, "b": 0.098, "c": 0.104}, "H": {"a": 0.181, "b": 0.164, "c": 0.166}, "As": {"a": 0.093, "b": 0.085, "c": 0.087}, "O": {"a": 0.123, "b": 0.119, "c": 0.127}}}, "ground_state": {"method": "r²SCAN+rVV10", "program": "dft", "energy_above_hull_meV_per_atom": 0, "magnetic_order": "none"}, "notes_on_the_results": {"notes": ["The zone's boundary is listed only where a wave doubles the cell. The softest mode there has 57% of its kinetic energy on O and 33% on As. O moves furthest.", "The displacements are rough, since they rest on long waves that slide layers, chains or molecules past one another."]}, "run_times": {"this_property": ["r²SCAN+rVV10 single point, 409 runs: from 9 s (60 atoms, 24 k-points) to 2.5 min (120 atoms, 12 k-points) on 16 vCPUs, summing to 3.5 h.", "r²SCAN DFPT permittivity and Born charges with their ground state (60 atoms, 20 k-points, further k-points of its own for the field's response): 28 s on 16 vCPUs (AMD EPYC).", "phonopy, phonon spectrum and thermal properties from given force constants (60 atoms): 28 s on 4 vCPUs (AMD EPYC).", "phonopy, phonon density of states from given force constants (60 atoms): 7 s on 4 vCPUs (AMD EPYC).", "phonopy, phonon dispersion from given force constants (60 atoms): 3 s on 4 vCPUs (AMD EPYC).", "Together these used 57 vCPU-hours."]}}